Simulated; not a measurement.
{"material": "amorphous Ca₀.₉Sc₀.₁O₁.₀₅ on Ge", "family": "amorphous insulators on silicon, germanium and other cubic channels", "design": {"channel": "Ge", "host": "Ca", "guest": "Sc", "share": 0.1, "nitrogen": 0}, "what": "one cell of amorphous Ca₀.₉Sc₀.₁O₁.₀₅", "formula": "Ca50Sc6O59", "method": "Quenched from the melt with the learned potential PET-MAD, which also gave the vibrations, and relaxed with its cell in r²SCAN (our DFT code). The gap with vibrations is from one snapshot, so its difference from the gap at rest is noisy. A gap is at Γ. It passes over one filled level for every 20 anions, and up to as many empty ones that are spread over fewer than ten atoms. The optical permittivity is from r²SCAN in VASP.", "check_against_measurements": {"summary": "This method failed its check, against internal photoemission from one group on 12 channels and photoemission from seven groups on silicon. Between channels, a change in the insulator's conduction edge over the channel's valence edge was 0.68 eV off (root mean square), where 0.5 was allowed and predicting no change gives 0.70. A change of insulator was 0.69 eV off for electrons, against 0.64, and 0.87 for holes, against 0.92. Without silica, both were about twice as far off as predicting no change. Against internal photoemission, the conduction edges of insulators other than silica lay 0.5 eV too low on silicon, on average, and 0.5 eV too high on germanium. Barriers for holes were 0.7 eV too high on average, and Al₂O₃'s and HfO₂'s on silicon 0.9 to 2.3 eV too high. Nine of the alloy channels weren't compared, SiGe among them. The channel's gap, which the barrier for electrons subtracts, is unchecked, as are the density, the permittivity and the bonds.", "properties": {}}, "caveats": ["By our own rule, a cell is partly crystallised if its cations' strongest Bragg peak is over half a perfect crystal's. Glassy ones have 0.15 to 0.4 of it, and some lie between.", "The hybrid's gaps of these glasses can miss those of real films by about 2 eV either way. Silica's is 9.9 eV against a measured 8.9 (Afanas'ev and Stesmans, 2000)."], "quench_ps": 13.8, "partly_crystallised": false, "gap_ev": {"r2scan": 2.901, "hse06": 3.729, "dielectric_dependent_pbe0": 4.96, "dielectric_dependent_pbe0_with_vibrations": 4.838}, "cations": {"Ca": {"anions_around": 5.22, "median_bond_angstrom": 2.349}, "Sc": {"anions_around": 5.167, "median_bond_angstrom": 2.083}}, "largest_force_left_ev_angstrom": 0.063, "structure_from_learned_potential": {"lattice_angstrom": [[12.494, 0.0, 0.0], [0.0, 12.494, 0.0], [0.0, 0.0, 12.494]], "sites_fractional": [["O", 0.8488, 0.7005, 0.0371], ["O", 0.7128, 0.5356, 0.7591], ["Ca", 0.0979, 0.605, 0.5455], ["O", 0.0066, 0.4491, 0.6147], ["Ca", 0.8984, 0.1033, 0.1863], ["Ca", 0.1442, 0.0627, 0.2781], ["Ca", 0.9678, 0.5401, 0.1048], ["Ca", 0.6737, 0.3686, 0.8278], ["O", 0.3811, 0.673, 0.0047], ["Ca", 0.7264, 0.1491, 0.3392], ["O", 0.0569, 0.3913, 0.0341], ["Ca", 0.7361, 0.2403, 0.6074], ["Ca", 0.105, 0.9996, 0.0466], ["O", 0.3293, 0.8677, 0.3425], ["Ca", 0.4451, 0.2466, 0.6234], ["Ca", 0.2125, 0.7233, 0.1067], ["Ca", 0.9548, 0.4106, 0.8723], ["O", 0.0114, 0.9609, 0.1948], ["O", 0.8241, 0.7896, 0.2502], ["Ca", 0.4963, 0.6669, 0.1437], ["O", 0.4125, 0.0956, 0.5353], ["Ca", 0.4298, 0.4266, 0.2744], ["Sc", 0.324, 0.215, 0.1537], ["Ca", 0.4826, 0.3322, 0.0008], ["Sc", 0.4057, 0.5812, 0.8756], ["O", 0.8127, 0.5457, 0.2239], ["Ca", 0.8179, 0.2496, 0.0068], ["Ca", 0.4098, 0.97, 0.2168], ["O", 0.105, 0.6247, 0.0063], ["O", 0.2096, 0.554, 0.6658], ["O", 0.3055, 0.2858, 0.9943], ["O", 0.1046, 0.9664, 0.4344], ["O", 0.6002, 0.3568, 0.6382], ["Ca", 0.2846, 0.7347, 0.6624], ["O", 0.4256, 0.6503, 0.7346], ["O", 0.2474, 0.9354, 0.6394], ["O", 0.3688, 0.1659, 0.7651], ["O", 0.2702, 0.6807, 0.485], ["O", 0.7551, 0.0143, 0.1265], ["Ca", 0.9412, 0.8926, 0.3495], ["Ca", 0.8254, 0.3993, 0.3383], ["Ca", 0.4155, 0.7145, 0.3769], ["Ca", 0.1201, 0.2329, 0.9612], ["Ca", 0.7617, 0.5882, 0.9218], ["O", 0.7984, 0.2666, 0.205], ["O", 0.9894, 0.9019, 0.9399], ["Sc", 0.7455, 0.671, 0.1648], ["O", 0.8047, 0.5553, 0.462], ["Ca", 0.9668, 0.0495, 0.8487], ["O", 0.6417, 0.2652, 0.9878], ["Ca", 0.2449, 0.2742, 0.417], ["Ca", 0.1323, 0.5875, 0.82], ["Ca", 0.9323, 0.64, 0.3418], ["O", 0.1547, 0.0713, 0.872], ["O", 0.4785, 0.293, 0.1741], ["O", 0.1235, 0.761, 0.7538], ["O", 0.6136, 0.695, 0.2918], ["O", 0.0055, 0.4559, 0.2955], ["Ca", 0.6621, 0.8996, 0.2395], ["Ca", 0.2001, 0.8932, 0.8502], ["O", 0.5758, 0.0524, 0.2823], ["Ca", 0.9896, 0.1161, 0.4765], ["O", 0.4262, 0.3419, 0.4371], ["Ca", 0.2875, 0.9914, 0.4664], ["O", 0.1012, 0.6765, 0.255], ["O", 0.4954, 0.4446, 0.8565], ["O", 0.6395, 0.5832, 0.0727], ["O", 0.0734, 0.2122, 0.345], ["Ca", 0.1843, 0.1289, 0.6985], ["O", 0.1711, 0.1573, 0.1241], ["O", 0.274, 0.5008, 0.8852], ["O", 0.3776, 0.9336, 0.8453], ["Ca", 0.3352, 0.092, 0.9263], ["Ca", 0.0695, 0.8912, 0.6071], ["O", 0.8753, 0.2688, 0.5053], ["O", 0.1872, 0.4483, 0.4673], ["Ca", 0.4091, 0.0024, 0.6918], ["O", 0.1284, 0.2466, 0.5644], ["O", 0.3228, 0.3668, 0.6437], ["O", 0.3616, 0.5958, 0.2529], ["Ca", 0.1904, 0.5284, 0.3062], ["Ca", 0.2212, 0.4616, 0.0444], ["Ca", 0.9849, 0.7291, 0.9095], ["Ca", 0.5961, 0.1288, 0.1123], ["Ca", 0.1667, 0.7901, 0.377], ["Ca", 0.0758, 0.3093, 0.1982], ["Ca", 0.9721, 0.2607, 0.6709], ["O", 0.5186, 0.8477, 0.1393], ["O", 0.314, 0.1279, 0.3072], ["O", 0.2533, 0.3686, 0.224], ["Ca", 0.4782, 0.1622, 0.3809], ["Ca", 0.8539, 0.5421, 0.6528], ["O", 0.0057, 0.0646, 0.6668], ["O", 0.9387, 0.5786, 0.819], ["Ca", 0.5583, 0.5355, 0.6842], ["O", 0.5366, 0.5531, 0.496], ["O", 0.8304, 0.2821, 0.7781], ["Sc", 0.1649, 0.3942, 0.6412], ["Sc", 0.6618, 0.5844, 0.3944], ["O", 0.9611, 0.1449, 0.0042], ["Ca", 0.3205, 0.3431, 0.8193], ["Ca", 0.024, 0.3617, 0.4508], ["O", 0.8612, 0.0453, 0.369], ["O", 0.0115, 0.7519, 0.4766], ["Sc", 0.5748, 0.3798, 0.4739], ["Ca", 0.8799, 0.8784, 0.0895], ["O", 0.6358, 0.4375, 0.3316], ["O", 0.1167, 0.3159, 0.785], ["Ca", 0.4185, 0.8494, 0.9896], ["Ca", 0.3439, 0.5133, 0.542], ["Ca", 0.697, 0.4187, 0.1328], ["O", 0.4185, 0.095, 0.0829], ["O", 0.6299, 0.2297, 0.4634], ["O", 0.2458, 0.8855, 0.038], ["O", 0.8171, 0.4307, 0.9879]]}, "structure_after_r2scan": {"lattice_angstrom": [[12.393, 0.018, 0.015], [0.018, 12.441, 0.166], [0.015, 0.166, 12.527]], "sites_fractional": [["O", 0.8444, 0.6999, 0.031], ["O", 0.7104, 0.5403, 0.7547], ["Ca", 0.0993, 0.6067, 0.5444], ["O", 0.0041, 0.4481, 0.6098], ["Ca", 0.8962, 0.0938, 0.1904], ["Ca", 0.1509, 0.0612, 0.2801], ["Ca", 0.9509, 0.5315, 0.0896], ["Ca", 0.6793, 0.3712, 0.8334], ["O", 0.3699, 0.6669, 0.021], ["Ca", 0.7316, 0.1508, 0.3564], ["O", 0.0439, 0.385, 0.0261], ["Ca", 0.7369, 0.2471, 0.6127], ["Ca", 0.1048, 0.0018, 0.0485], ["O", 0.3348, 0.8765, 0.3435], ["Ca", 0.4482, 0.2462, 0.6288], ["Ca", 0.2028, 0.7278, 0.1031], ["Ca", 0.9481, 0.4137, 0.8583], ["O", 0.0176, 0.9566, 0.1992], ["O", 0.8282, 0.7807, 0.2489], ["Ca", 0.4892, 0.6711, 0.1554], ["O", 0.4077, 0.0966, 0.5428], ["Ca", 0.4295, 0.4298, 0.2713], ["Sc", 0.3223, 0.2261, 0.15], ["Ca", 0.4828, 0.2891, 0.9818], ["Sc", 0.4158, 0.5754, 0.896], ["O", 0.805, 0.5422, 0.2158], ["Ca", 0.8308, 0.262, 0.0186], ["Ca", 0.4116, 0.9787, 0.2109], ["O", 0.098, 0.6222, 0.005], ["O", 0.2128, 0.5514, 0.6644], ["O", 0.2956, 0.2896, 0.9912], ["O", 0.1092, 0.9652, 0.439], ["O", 0.5989, 0.3601, 0.6403], ["Ca", 0.2916, 0.7258, 0.6739], ["O", 0.4359, 0.6573, 0.7615], ["O", 0.2469, 0.9416, 0.6512], ["O", 0.3773, 0.1676, 0.7772], ["O", 0.2773, 0.6926, 0.497], ["O", 0.76, 0.9996, 0.1273], ["Ca", 0.9438, 0.8852, 0.3526], ["Ca", 0.8196, 0.3977, 0.3252], ["Ca", 0.4208, 0.7214, 0.3863], ["Ca", 0.1188, 0.2339, 0.9567], ["Ca", 0.7493, 0.5973, 0.9159], ["O", 0.7911, 0.2579, 0.2051], ["O", 0.9971, 0.8989, 0.9412], ["Sc", 0.7405, 0.6708, 0.1594], ["O", 0.8053, 0.5526, 0.456], ["Ca", 0.9662, 0.0498, 0.852], ["O", 0.6562, 0.2554, 0.9856], ["Ca", 0.2448, 0.2736, 0.4151], ["Ca", 0.1319, 0.5852, 0.8173], ["Ca", 0.9326, 0.6368, 0.3319], ["O", 0.1531, 0.0725, 0.8721], ["O", 0.4897, 0.3279, 0.1499], ["O", 0.1253, 0.76, 0.7562], ["O", 0.6134, 0.6997, 0.2929], ["O", 0.0025, 0.4532, 0.2849], ["Ca", 0.6632, 0.8948, 0.2448], ["Ca", 0.1987, 0.8946, 0.8494], ["O", 0.5827, 0.0543, 0.2866], ["Ca", 0.9914, 0.1123, 0.4763], ["O", 0.4244, 0.3409, 0.4336], ["Ca", 0.2895, 0.9861, 0.4758], ["O", 0.1042, 0.683, 0.2579], ["O", 0.4969, 0.4348, 0.862], ["O", 0.6276, 0.5939, 0.0676], ["O", 0.0746, 0.2101, 0.3432], ["Ca", 0.1872, 0.1277, 0.6987], ["O", 0.1767, 0.1553, 0.1228], ["O", 0.2772, 0.5066, 0.8852], ["O", 0.3785, 0.9323, 0.8508], ["Ca", 0.3306, 0.0841, 0.9357], ["Ca", 0.0721, 0.8881, 0.6112], ["O", 0.8718, 0.2617, 0.4986], ["O", 0.1834, 0.4519, 0.4609], ["Ca", 0.4127, 0.0038, 0.7009], ["O", 0.1282, 0.2459, 0.5613], ["O", 0.3241, 0.3663, 0.639], ["O", 0.3631, 0.598, 0.2753], ["Ca", 0.1865, 0.5275, 0.2969], ["Ca", 0.2149, 0.461, 0.0393], ["Ca", 0.9827, 0.7288, 0.9027], ["Ca", 0.6187, 0.1221, 0.1151], ["Ca", 0.1725, 0.7918, 0.3777], ["Ca", 0.0737, 0.3068, 0.1948], ["Ca", 0.9736, 0.257, 0.6666], ["O", 0.518, 0.8534, 0.139], ["O", 0.3201, 0.1365, 0.303], ["O", 0.2512, 0.3706, 0.2174], ["Ca", 0.4796, 0.157, 0.3892], ["Ca", 0.8512, 0.546, 0.6451], ["O", 0.0051, 0.063, 0.6696], ["O", 0.9383, 0.5839, 0.8083], ["Ca", 0.5511, 0.5338, 0.6887], ["O", 0.5359, 0.5548, 0.4984], ["O", 0.833, 0.2886, 0.7712], ["Sc", 0.1639, 0.3931, 0.6366], ["Sc", 0.661, 0.5835, 0.3932], ["O", 0.9621, 0.1401, 0.0087], ["Ca", 0.3203, 0.3508, 0.8175], ["Ca", 0.0192, 0.3625, 0.4465], ["O", 0.863, 0.038, 0.3716], ["O", 0.0116, 0.7508, 0.4759], ["Sc", 0.5716, 0.3803, 0.4757], ["Ca", 0.8868, 0.8706, 0.0924], ["O", 0.6312, 0.4376, 0.3323], ["O", 0.1169, 0.3182, 0.7812], ["Ca", 0.4216, 0.8388, 0.9886], ["Ca", 0.3418, 0.5115, 0.5273], ["Ca", 0.6647, 0.4144, 0.1238], ["O", 0.4321, 0.1173, 0.0796], ["O", 0.6246, 0.2271, 0.4744], ["O", 0.2531, 0.8945, 0.0411], ["O", 0.8079, 0.4389, 0.9785]]}, "run_times": ["r²SCAN and HSE06 on the channel's crystal in our DFT code (8 atoms): 44 s on 16 vCPUs (Intel Xeon).", "melt, quench and vibrations of the glass with PET-MAD, 6 runs (115 atoms): 2,684 to 2,909 s each on 4 vCPUs (AMD EPYC).", "r²SCAN relaxation of the glass in our DFT code, 6 runs (115 atoms): 146 to 559 s each on 16 vCPUs (AMD EPYC, Intel Xeon).", "levels of the glass in our DFT code, once with HSE06 and twice with dielectric-dependent PBE0, 6 runs (115 atoms): 338 to 557 s each on 16 vCPUs (AMD EPYC, Intel Xeon).", "melt and quench of the insulator on the channel with PET-MAD, 10 runs (237 atoms): 529 to 1,147 s each on 16 vCPUs (AMD EPYC, Intel Xeon).", "r²SCAN relaxation of the stack in our DFT code, 10 runs (237 atoms): 375 to 648 s each on 16 vCPUs (AMD EPYC, Intel Xeon)."]}